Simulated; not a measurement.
{"formula": "Ac3PaP2N8", "space_group": "P-3m1", "property": "orbital make-up of the electronic states", "method": {"name": "r²SCAN, with Löwdin's projections of the states", "program": "our DFT code", "known_error": "In our tests on 61 crystals, our DFT code and VASP agreed within 0.05 eV on a centre and 1 point on a share nine times in ten, but another choice of orbitals often changes a share by 10 to 60% of itself, and typically moves a centre by 0.1 eV, or by 0.3 for an early metal's d and 0.7 for a metal's p."}, "notes": ["Our DFT code projects the states on free atoms' orbitals, made orthogonal by Löwdin's method, and our own script averages over energy, so counts and shares are approximate.", "A shell's centre is the mean energy of the middle 80% of its filled states, over all its element's atoms, and its marks are the means around their 10% and 90% points. Its count includes its share of the bonds, so a formally empty shell has one too.", "What a shell has below the lowest energy that is counted, as in the 2s bands of N, O and F, is left out, so its count can be short.", "Energies are from the valence-band top, and states are counted down to −12 eV. A shell may have gaps between its marks, so its centre is a mean and needn't be a level. Weight in a distant band can pull a mark far out, and the centre too.", "In reality the 5f states of Pa are much changed by spin–orbit coupling and by correlation, which are left out, so their figures are only a rough guide.", "The shares of the highest filled and the lowest empty state are means over any states that are degenerate with them. Those within 0.3 eV can differ, since a flatter band nearby can outweigh that state.", "The rest of the states lies in shells that aren't named, such as most elements' outer s, or in no orbital, as between the atoms. Most metals' empty p shells aren't projected on, so their neighbours' counts and shares take in part of that weight.", "The d shells of Ac and Pa are wide enough to take in part of the neighbours' states, so their weight in the filled states can be too high.", "The f shell of Ac is empty in the free atom, so its count is mixed in from other states, and its weight in the filled states depends much on the projection.", "The remaining notes are on the crystal's structure and ground state.", "Few compounds of Pa have been made, so a missing competing phase is likelier than usual.", "The gap in r²SCAN is typically 20 to 30% too narrow, by our tests.", "With spin–orbit coupling a gap in r²SCAN is usually too narrow, so it needn't be nearer the real one than the gap without."], "structure": {"cell": {"a": 5.752, "c": 7.31}, "sites": [["Ac", "1a", 0, 0, 0], ["Ac", "2d", "1/3", "2/3", 0.3181], ["Pa", "1b", 0, 0, 0.5], ["P", "2d", "1/3", "2/3", 0.7805], ["N", "2d", "1/3", "2/3", 0.9983], ["N", "6i", 0.1793, 0.8207, 0.6892]], "relaxed_in": "r²SCAN", "starting_structure": "a calculated one from the Alexandria database"}, "values": {"filled_shells": {"Ac 6d": {"electrons_per_atom": 1.2, "centre_eV": -2.77, "lower_mark_eV": -5.2, "upper_mark_eV": -0.7}, "Ac 5f": {"electrons_per_atom": 0.4, "centre_eV": -2.24, "lower_mark_eV": -5.1, "upper_mark_eV": -0.6}, "Pa 6d": {"electrons_per_atom": 1.9, "centre_eV": -4.21, "lower_mark_eV": -7.3, "upper_mark_eV": -2.0}, "Pa 5f": {"electrons_per_atom": 1.6, "centre_eV": -2.6, "lower_mark_eV": -4.9, "upper_mark_eV": -1.0}, "P 3p": {"electrons_per_atom": 1.1, "centre_eV": -4.94, "lower_mark_eV": -6.3, "upper_mark_eV": -3.4}, "N 2p": {"electrons_per_atom": 4.0, "centre_eV": -2.67, "lower_mark_eV": -5.7, "upper_mark_eV": -0.7}}, "shares_within_0.3_eV_of_the_valence_band_top_percent": {"N 2p": 83, "Ac 6d": 8, "Ac 5f": 4, "Pa 5f": 2, "the rest": 3}, "shares_within_0.3_eV_of_the_conduction_band_bottom_percent": {"Pa 5f": 93, "Ac 6d": 4, "Ac 5f": 1, "N 2p": 1, "the rest": 1}, "shares_of_the_highest_filled_state_percent": {"N 2p": 86, "Ac 5f": 5, "Ac 6d": 3, "Pa 5f": 3, "the rest": 4}, "shares_of_the_lowest_empty_state_percent": {"Pa 5f": 92, "Ac 6d": 4, "Ac 5f": 1, "the rest": 2}}, "ground_state": {"method": "r²SCAN", "program": "our DFT code", "energy_above_hull_meV_per_atom": 0, "magnetic_order": "none"}, "run_times": {"this_property": ["Our DFT code, r²SCAN single point with density of states (14 atoms, 100 k-points, 968-point k-mesh for the density of states): 26 s on 16 vCPUs (Intel Xeon)."]}}